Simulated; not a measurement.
{"formula": "CaMg2Zn3", "space_group": "P6_3/mmc", "property": "plasma frequency and Fermi velocity", "method": {"name": "r²SCAN", "program": "The DFT code and BoltzTraP2 26.3.1", "known_error": "In our tests on 28 metals, its plasma frequencies missed the measured ones by 13% in the median and were mostly too high, most of all in the magnets Fe and FeSn, at 1.7 and 2.6 times the measured."}, "notes": ["BoltzTraP2 interpolated the bands from 1176 irreducible k-points. The sums over the Fermi surface are at 300 K, without spin–orbit coupling. The plasma frequency is Drude's, unscreened. All electrons are taken to have one mean free path λ, which isn't calculated. Correlations that make electrons heavier are left out."], "values": {"plasma_frequency_eV": 5.18, "rms_fermi_velocity_1e5_m_per_s": 7.63, "resistivity_times_mean_free_path_1e-16_ohm_m2": 14.3, "lowest_plasma_frequency_eV": 4.72, "highest_plasma_frequency_eV": 5.39, "resistivity_times_mean_free_path_along_best_axis_1e-16_ohm_m2": 13.4, "resistivity_times_mean_free_path_along_worst_axis_1e-16_ohm_m2": 16.5}, "structure": {"cell": {"a": 4.662, "c": 12.734}, "sites": [["Ca", "2b", 0, 0, 0.25], ["Mg", "4f", "1/3", "2/3", 0.0745], ["Zn", "2a", 0, 0, 0], ["Zn", "4f", "1/3", "2/3", 0.6442]], "relaxed_in": "r²SCAN", "starting_structure": "a calculated one from the Alexandria database"}, "ground_state": {"method": "r²SCAN", "program": "dft", "energy_above_hull_meV_per_atom": 64, "magnetic_order": "none"}, "notes_on_the_results": {"notes": ["The plasma frequency is 5.39 eV in the ab plane and 4.72 along c, with a root mean square of 5.18. On their own k-mesh, these sums have 0.35 states per eV and atom at the Fermi level.", "The resistivity times λ is 13.4 × 10⁻¹⁶ Ω m² in the ab plane and 16.5 along c, with a harmonic mean of 14.3."]}, "run_times": {"this_property": ["r²SCAN single point with band energies (12 atoms, 243 k-points, bands at 42 k-points): 19 s on 4 vCPUs (AMD EPYC).", "r²SCAN single point with band energies, 8 runs (12 atoms, 243 k-points): from 9 s (bands at 220 k-points) to 41 s (bands at 1,176 k-points) on 16 vCPUs (AMD EPYC), summing to 2.2 min.", "BoltzTraP2, band interpolation and Boltzmann transport, 5 runs (12 atoms, 8 bands): from 8 s (42 irreducible k-points) to 18 s (1,176 irreducible k-points) on 4 vCPUs (AMD EPYC), summing to 59 s.", "Together these used 41 vCPU-minutes."]}}